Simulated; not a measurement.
{"formula": "C3H8NNaO6S", "space_group": "P2_1/c", "property": "orbital make-up of the electronic states", "method": {"name": "r²SCAN+rVV10, with Löwdin's projections of the states", "program": "our DFT code", "known_error": "In our tests on 61 crystals, our DFT code and VASP agreed within 0.05 eV on a centre and 1 point on a share nine times in ten, but another choice of orbitals often changes a share by 10 to 60% of itself, and typically moves a centre by 0.1 eV, or by 0.3 for an early metal's d and 0.7 for a metal's p."}, "notes": ["Our DFT code projects the states on free atoms' orbitals, made orthogonal by Löwdin's method, and our own script averages over energy, so counts and shares are approximate.", "A shell's centre is the mean energy of the middle 80% of its filled states, over all its element's atoms, and its marks are the means around their 10% and 90% points. Its count includes its share of the bonds, so a formally empty shell has one too.", "Energies are from the valence-band top, and states are counted down to −12 eV. A shell may have gaps between its marks, so its centre is a mean and needn't be a level. Weight in a distant band can pull a mark far out, and the centre too.", "The shares of the highest filled and the lowest empty state are means over any states that are degenerate with them. Those within 0.3 eV can differ, since a flatter band nearby can outweigh that state.", "The rest of the states lies in shells that aren't named, such as most elements' outer s, or in no orbital, as between the atoms. Most metals' empty p shells aren't projected on, so their neighbours' counts and shares take in part of that weight.", "The remaining notes are on the crystal's structure and ground state.", "The gap in r²SCAN+rVV10 is typically 20 to 30% too narrow, by our tests."], "caution": "Some of these results are doubtful; see the notes after them.", "values": {"filled_shells": {"C 2p": {"electrons_per_atom": 2.6, "centre_eV": -5.23, "lower_mark_eV": -9.3, "upper_mark_eV": -1.7}, "O 2p": {"electrons_per_atom": 4.9, "centre_eV": -2.83, "lower_mark_eV": -6.7, "upper_mark_eV": -0.5}, "N 2p": {"electrons_per_atom": 4.0, "centre_eV": -6.79, "lower_mark_eV": -8.9, "upper_mark_eV": -3.3}, "H 1s": {"electrons_per_atom": 0.5, "centre_eV": -6.09, "lower_mark_eV": -9.2, "upper_mark_eV": -3.1}, "S 3p": {"electrons_per_atom": 1.5, "centre_eV": -6.41, "lower_mark_eV": -10.3, "upper_mark_eV": -4.3}}, "shares_within_0.3_eV_of_the_valence_band_top_percent": {"O 2p": 82, "C 2p": 10, "N 2p": 3, "H 1s": 2, "the rest": 3}, "shares_within_0.3_eV_of_the_conduction_band_bottom_percent": {"C 2p": 50, "O 2p": 32, "H 1s": 7, "N 2p": 1, "the rest": 10}, "shares_of_the_highest_filled_state_percent": {"O 2p": 69, "C 2p": 16, "N 2p": 9, "H 1s": 2, "the rest": 4}, "shares_of_the_lowest_empty_state_percent": {"C 2p": 51, "O 2p": 31, "H 1s": 6, "N 2p": 1, "the rest": 10}}, "structure": {"cell": {"a": 5.691, "b": 11.605, "c": 11.569, "beta": 109.22}, "sites": [["Na", "4e", 0.0476, 0.2479, 0.3246], ["C", "4e", 0.2112, 0.5045, 0.3136], ["C", "4e", 0.3973, 0.0092, 0.6424], ["C", "4e", 0.4327, 0.5332, 0.2719], ["O", "4e", 0.0153, 0.5592, 0.2591], ["O", "4e", 0.1939, 0.7373, 0.5392], ["O", "4e", 0.2293, 0.2158, 0.6688], ["O", "4e", 0.2384, 0.0692, 0.8965], ["O", "4e", 0.3305, 0.693, 0.806], ["O", "4e", 0.3605, 0.178, 0.492], ["N", "4e", 0.3289, 0.5053, 0.6383], ["H", "4e", 0.0688, 0.747, 0.4588], ["H", "4e", 0.1831, 0.0176, 0.1716], ["H", "4e", 0.2154, 0.5195, 0.0823], ["H", "4e", 0.3001, 0.0331, 0.054], ["H", "4e", 0.3476, 0.7345, 0.0297], ["H", "4e", 0.3192, 0.5928, 0.6218], ["H", "4e", 0.4417, 0.627, 0.2679], ["H", "4e", 0.4599, 0.0273, 0.3907], ["S", "4e", 0.4149, 0.1608, 0.6239]], "relaxed_in": "r²SCAN+rVV10", "starting_structure": "a measured one from the Crystallography Open Database"}, "ground_state": {"method": "r²SCAN+rVV10", "program": "our DFT code", "energy_above_hull_meV_per_atom": 89, "magnetic_order": "none"}, "notes_on_the_results": {"notes": ["What a shell has below the lowest energy that is counted, as in the 2s bands of N, O and F, is left out, so its count can be short. That limit may run through a band here, so the marks and centres of S 3p may depend on it."]}, "run_times": {"this_property": ["Our DFT code, r²SCAN+rVV10 single point with density of states (80 atoms, 45 k-points, 250-point k-mesh for the density of states): 2.0 min on 16 vCPUs (AMD EPYC)."]}}